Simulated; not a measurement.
{"formula": "CaZn2Si2O7·H2O", "space_group": "Aea2", "property": "spin–orbit splittings at the band edges", "method": {"name": "r²SCAN with spin–orbit coupling", "program": "dft", "known_error": "In our tests on 11 semiconductors with no atom heavier than tellurium, r²SCAN's split-off energies were typically 5% under the measured ones (in Carrier and Wei, arXiv:cond-mat/0403409), while its gaps are usually too narrow, and its spin splittings have had only one test against measurement (Sakano et al., arXiv:1205.3005)."}, "notes": ["The bands, and so the gap, were made self-consistent with spin–orbit coupling, with no atom moved.", "The remaining notes are on the crystal's structure and ground state.", "The gap in r²SCAN is typically 20 to 30% too narrow, by our tests."], "structure": {"cell": {"a": 12.492, "b": 6.292, "c": 8.537}, "sites": [["Ca", "4a", 0, 0, 0], ["Zn", "8b", 0.2472, 0.2421, 0.3824], ["H", "8b", 0.0469, 0.421, 0.8392], ["Si", "8b", 0.1183, 0.0038, 0.6227], ["O", "4a", 0, 0, 0.2684], ["O", "4a", 0, 0, 0.7133], ["O", "8b", 0.122, 0.3014, 0.0042], ["O", "8b", 0.128, 0.2243, 0.5272], ["O", "8b", 0.2069, 0.4936, 0.2628]], "relaxed_in": "r²SCAN", "starting_structure": "a measured one from the Crystallography Open Database"}, "values": {"r²SCAN_gap_without_the_coupling_eV": 4.28, "r²SCAN_gap_with_the_coupling_eV": 4.27, "valence_top_at": "Γ", "conduction_bottom_at": "Γ", "valence_spin_splitting_meV": 0, "valence_spin_splitting_coefficient_α_eV_Å": "under 0.05", "conduction_spin_splitting_meV": 0, "conduction_spin_splitting_coefficient_α_eV_Å": "under 0.05"}, "ground_state": {"method": "r²SCAN", "program": "dft", "energy_above_hull_meV_per_atom": 2, "magnetic_order": "none"}, "notes_on_the_results": {"notes": ["Without the coupling, neither edge is a threefold level that lies clear of the other bands, so no split-off energy is given.", "Spins at the valence edge: the band's two branches lie within 1 meV of each other. Near Γ they have no splitting that is linear in k, or one with a coefficient under 0.05 eV Å. The fit gives about 0.009, which is too small to be resolved here.", "Spins at the conduction edge: the band's two branches lie within 1 meV of each other. Near Γ they have no splitting that is linear in k, or one with a coefficient under 0.05 eV Å."]}, "run_times": {"this_property": ["r²SCAN+SOC single point with band energies (30 atoms, 30 k-points, with a search for the band edges over many further k-points): 1.8 min on 16 vCPUs (AMD EPYC)."]}}